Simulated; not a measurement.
{"formula": "YbMnF5", "space_group": "C2/c", "property": "effective masses", "method": {"name": "r²SCAN+U without spin–orbit coupling or phonons, as the bare bands' conductivity masses, averaged over each edge's carriers at 300 K", "program": "The DFT code and BoltzTraP2 26.3.1"}, "notes": ["A carrier's mass is the harmonic mean over directions.", "The distance to the next band is the least at one k-point, among the states within 0.1 eV of the edge.", "A density-of-states mass is that of one band with both spins which would hold as many carriers.", "Spin–orbit coupling on its heavy atoms can change the masses markedly.", "The moments are held in their order, which a real crystal may have lost at 300 K. Another order, even of nearly the same energy, can halve or double a heavy mass.", "Values are capped at 50 mₑ. A heavier mass is only rough, and the interpolation's noise can make it far too light.", "These masses can depend strongly on the U, and with the same U two codes differed by a quarter in one of our tests. Real carriers in such a crystal may hop as small polarons, which are left out.", "Coordinates of k are in the reciprocal axes of the conventional cell.", "The remaining notes are on the crystal's structure and ground state.", "r²SCAN binds trivalent Yb too weakly, by about 0.6 eV for each Yb atom beyond its usual error, and divalent YbCl₂ by 0.4, in our tests against measurement. It also puts Yb's filled 4f levels too high, which narrows the gap of a compound of divalent Yb or closes it.", "Beside the open 4f shell of trivalent Ce, Eu or Yb, the gap in r²SCAN+U usually opens at the 4f levels, and was 4 to 8 times too narrow in our tests on five oxides.", "r²SCAN+U can choose the wrong magnetic order, or give one to a crystal that really has none."], "caution": "Some of these results are doubtful; see the notes after them.", "values": {"electron_mass_mₑ": 7.8, "electron_masses_by_direction_mₑ": {"normal to the bc plane": 2.7, "along c": "over 50", "along b": "over 50"}, "electron_density_of_states_mass_mₑ": 16, "effective_density_of_conduction_states_at_300_K_per_cm3": 1.6e+21, "conduction_bottom_at": "zone-boundary point k = (0.5, 0.5, 0)", "distance_to_the_next_conduction_band_of_its_spin_eV": 0.0, "distance_to_the_conduction_bottom_of_the_other_spin_eV": 3.87, "hole_mass_mₑ": 4.3, "hole_masses_by_direction_mₑ": {"along c": 2.1, "normal to the bc plane": 7.5, "along b": 12}, "hole_density_of_states_mass_mₑ": 4.4, "effective_density_of_valence_states_at_300_K_per_cm3": 2.3e+20, "valence_top_at": "near k = (0.22, 0.05, 0)", "distance_to_the_next_valence_band_of_its_spin_eV": 0.3, "distance_to_the_valence_top_of_the_other_spin_eV": 1.56}, "structure": {"cell": {"a": 8.987, "b": 6.778, "c": 7.527, "beta": 113.84}, "sites": [["Yb", "4e", 0, 0.4501, 0.25], ["Mn", "4a", 0, 0, 0], ["F", "4e", 0, 0.1198, 0.25], ["F", "8f", 0.0134, 0.3171, 0.964], ["F", "8f", 0.2434, 0.0342, 0.6282]], "relaxed_in": "r²SCAN+U (U = 1.7 eV on Mn)", "starting_structure": "a guess, made by putting other elements into another crystal's structure, and relaxing or resizing it with learned potentials"}, "ground_state": {"method": "r²SCAN+U", "program": "dft", "energy_above_hull_meV_per_atom": 41, "magnetic_order": "ferrimagnetic", "kind_of_order_is_decided_in_this_method": false}, "notes_on_the_results": {"notes": ["Electrons, whose edge lies at the zone-boundary point k = (0.5, 0.5, 0): 2.72 mₑ normal to the bc plane, 100 along c and 140 along b, with a harmonic mean of 7.79. Their density-of-states mass, that of one band with both spins which would hold as many carriers as all their valleys do, is 16.2 mₑ. At the edge's own wavevector, the next band of its spin lies 0.12 eV higher. Among the states within 0.1 eV of the edge, that vertical distance falls to zero. The other spin's edge lies about 3.87 eV higher.", "HSE06 puts the conduction bottom at Γ, so the electrons' masses may differ from these.", "HSE06 puts the valence top at Γ, so the holes' masses may differ from these.", "The gap of these bands, 0.16 eV, is well under HSE06's, 2.32, but HSE06 can overstate the gaps of such compounds, so either may be the nearer.", "The real crystal may be a metal, without these band edges.", "A check of the slopes at some points suggests that the interpolation makes the electrons about 9% too heavy.", "The remaining notes are on the crystal's structure and ground state.", "Learned potentials relaxed some other structures of this formula and put them higher, and DFT didn't calculate them, so one may still be lower.", "The magnetic order is undecided, since the lowest states are too close to rank with confidence.", "The gap depends on the order: in r²SCAN+U and on the same k-points, another state, with opposed spins and no net moment, has a gap that is 0.06 eV wider."], "on_the_method": {"known_error": "We have no test on magnets or on bands as narrow as its electrons' and holes', whose masses depend strongly on the functional and the U, and whose real carriers often hop as small polarons."}}, "run_times": {"this_property": ["r²SCAN+U single point with band energies, 6 runs (14 atoms, 192 k-points, spin-polarised): from 41 s (bands at 72 k-points) to 1.8 min (bands at 298 k-points) on 16 vCPUs, summing to 6.0 min.", "BoltzTraP2, band interpolation and Boltzmann transport (14 atoms, 4 bands, 596 irreducible k-points): 6 s on 4 vCPUs (Intel Xeon).", "Together these used 97 vCPU-minutes."]}}